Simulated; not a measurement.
{"formula": "AgBiNiF6", "space_group": "P-31c", "property": "altermagnetism and spin splitting", "method": {"name": "r²SCAN+U (U = 2.4 eV on Ni)", "program": "dft", "known_error": "Its classing of a given order agreed with a second analysis for all 137 antiferromagnets in our tests, so it is as sure as the calculated order and structure."}, "notes": ["These values belong to the calculated collinear order, which may well not be the real one, and another order would have others.", "In the calculated order, spins are opposed in all of the Ni–Ni pairs at 5.76 Å and in none at 5.79 Å. The real crystal's pattern can be another.", "The values leave out spin–orbit coupling.", "The remaining notes are on the crystal's structure and ground state.", "In our tests on five chlorides and bromides, the gap in r²SCAN with a U was up to 1.5 eV too narrow. We have tested no fluoride, whose gap may be several eV too narrow.", "With spin–orbit coupling a gap in r²SCAN+U is usually too narrow, so it needn't be nearer the real one than the gap without.", "r²SCAN+U can choose the wrong magnetic order, or give one to a crystal that really has none."], "caution": "The crystal's structure or ground state is in some doubt; see the notes after the results.", "structure": {"cell": {"a": 5.795, "c": 9.372}, "sites": [["Ag", "2b", 0, 0, 0], ["Bi", "2c", "1/3", "2/3", 0.25], ["Ni", "2d", "2/3", "1/3", 0.25], ["F", "12i", 0.0341, 0.381, 0.634]], "relaxed_in": "r²SCAN+U (U = 2.4 eV on Ni)", "starting_structure": "a calculated one from the Alexandria database"}, "values": {"is_altermagnet": false, "largest_spin_moment_within_a_sphere_μB": 1.75}, "ground_state": {"method": "r²SCAN+U", "program": "dft", "energy_above_hull_meV_per_atom": 99, "magnetic_order": "antiferromagnetic", "kind_of_order_is_decided_in_this_method": false}, "notes_on_the_results": {"notes": ["It isn't an altermagnet, since an inversion takes one spin's atoms to the other's, which makes the two spins' bands the same at every k-point. None of the orders that were searched is one.", "The remaining notes are on the crystal's structure and ground state.", "The magnetic order is undecided, since the lowest states are too close to rank with confidence.", "The gap depends on the order: in r²SCAN+U and on the same k-points, another state, with a net moment of 2.0 μB per formula unit, has a gap that is 0.06 eV narrower."]}}